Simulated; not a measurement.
{"material": "amorphous SiO₂/largely crystalline HfO₂ with an oxide layer of 50% Ce and 50% Sn", "family": "dipole layers between amorphous silica and largely crystalline hafnia", "design": {"dopant": "Sn", "codopant": "Ce", "share": 50}, "added_cations_1e14_per_cm2": {"Ce": 3.63, "Sn": 3.63}, "method": "Learned potentials made this structure. NEP89 quenched the two films, and PET-MAD relaxed them, and then, with every mass set to 25 u, melted the middle of the stack at 5000 K, held it at 3200 K for 4.5 ps, cooled it to 1400 K in 9 ps and then to 100 K, and relaxed it. r²SCAN at 500 eV (PAW, Γ point, dipole correction) then relaxed it for up to 12 steps, towards 0.12 eV/Å. Atoms tagged 0 stayed where the potentials put them, and those tagged 2 moved as one body. The undoped stacks' and crystalline oxides' values were calculated beforehand in the DFT code, with the same PAW files. A threshold shift is the vacuum step of a blank, which is the same stack with a layer of HfO₂, less this stack's.", "check_against_measurements": "This method missed its check: for six elements, differences between mean shifts were 0.32 V off, where 0.25 was allowed and predicting no change gives 0.44. That supports a large change's direction, and not its size. The other quantities are unchecked. No measured shift was compared for Ce. No measured shift was compared for Sn.", "limits": "There is no silicon channel, gate metal or fixed charge, and the layer was put at the interface by hand. The potentials have no explicit long-range electrostatics. PET-MAD's energies favour large dipoles more than r²SCAN's do, so it probably exaggerates differences between layers. The slab's free faces can set its gap. The melt's height is fixed by an assumed volume for each oxide, which the added thickness mostly repeats.", "note": "This is one small glass. Its step scatters from glass to glass by 0.6 to 1.2 V, depending on the layer, so only the mean of many is a prediction. A state's shares are as the DFT code divides it among the atoms, and another division would give other shares.", "zero_of_the_shifts": "The blank only adds HfO₂ to HfO₂, which should shift nothing, yet its vacuum step lies 0.26 ± 0.05 V from that of the stack with no layer, for an unknown cause. So the zero of these shifts is unsure by about that much, and those from the blank were mostly more negative than the measured ones.", "threshold_shift_of_all_cells_V": {"mean": -0.331, "standard_error": 0.055, "cells": 119, "mean_from_the_stack_with_no_layer": -0.073}, "r2SCAN": {"vacuum_step_hafnia_less_silica_eV": -1.057, "slab_gap_eV": 1.761, "highest_filled_state_shares": {"O": 0.95, "Si": 0.0, "Hf": 0.04, "Ce": 0.0, "Sn": 0.0}, "lowest_empty_state_shares": {"O": 0.04, "Si": 0.0, "Hf": 0.0, "Ce": 0.96, "Sn": 0.0}, "threshold_shift_V": -0.371, "largest_force_left_eV_per_angstrom": 0.08, "dopants": {"Ce": {"effective_coordination_number": 4.42, "oxygen_bond_angstrom": 2.192, "share_of_its_oxygens_on_Si": 0.22, "share_of_its_oxygens_on_Hf": 0.56}, "Sn": {"effective_coordination_number": 5.25, "oxygen_bond_angstrom": 2.046, "share_of_its_oxygens_on_Si": 0.45, "share_of_its_oxygens_on_Hf": 0.4}}, "Si_O_Si_bridges": 43, "oxygens_on_one_Si": 10, "O_O_bonds": 0}, "structure_from_the_learned_potentials": {"cell_angstrom": [10.5, 10.5, 29.0], "elements": "O Si Si Si O O O Si O O O Si Si O Si O Si Si Si O Si O O Si O O O Si Si O O O O O Si O O Si O O Si O O O O Si O O Si O O O O Si O Si O O O Si Si O O Si O O O O O O O O O O O O O O O Hf O O O Hf O O O Hf O O Hf O Hf O O O O Hf O O O Hf O O Hf O O Hf Hf Hf O O O Hf O Hf O O O O O Hf Hf Hf Hf O O O Hf Hf O O Hf O O O Hf Hf Hf O Hf O O O O O O Ce O Ce O O Sn Ce O O Sn O O O Ce O Sn Sn O O O O", "tags": "001111000001101110010001101001100011101001111100110101001111100011011110122121111112121212212111211222211221211221212212121221111222122211212221111111111111111111111111", "positions_angstrom": [[3.377, 3.662, 5.701], [4.443, 4.417, 6.685], [7.343, 6.82, 8.703], [2.22, 10.272, 13.199], [10.146, 5.772, 11.192], [3.304, 4.716, 13.37], [4.053, 10.207, 8.149], [3.452, 9.07, 7.147], [10.32, 10.194, 5.514], [0.429, 7.787, 6.798], [9.6, 4.135, 7.012], [4.765, 9.282, 12.013], [5.119, 0.195, 9.227], [0.727, 4.237, 5.057], [6.867, 3.371, 11.463], [4.921, 1.766, 9.188], [0.516, 7.158, 11.126], [1.226, 7.245, 8.146], [0.24, 4.218, 8.131], [7.413, 3.938, 17.911], [5.361, 7.169, 6.629], [0.87, 9.965, 7.969], [9.397, 2.346, 5.024], [6.991, 7.472, 11.576], [0.637, 1.296, 9.904], [4.699, 8.564, 6.242], [7.566, 9.001, 11.047], [9.644, 3.925, 5.425], [10.428, 0.563, 8.644], [1.821, 6.786, 12.01], [9.112, 10.461, 9.343], [4.219, 6.012, 6.562], [7.773, 5.666, 7.657], [6.551, 6.678, 5.637], [0.387, 1.55, 11.511], [6.257, 3.764, 9.988], [9.973, 3.821, 9.472], [0.819, 9.331, 6.469], [0.013, 4.324, 18.05], [2.749, 7.837, 7.984], [1.814, 3.294, 5.904], [8.324, 8.116, 8.66], [1.715, 0.966, 12.254], [5.687, 10.079, 13.134], [8.355, 3.998, 11.653], [4.226, 3.653, 12.519], [6.019, 4.172, 6.292], [0.948, 5.666, 8.242], [7.899, 9.456, 9.48], [6.61, 10.197, 8.853], [9.992, 1.498, 7.391], [10.183, 8.377, 11.797], [1.41, 1.772, 5.493], [4.744, 3.304, 9.56], [2.364, 9.515, 6.018], [7.235, 5.285, 6.147], [5.403, 7.81, 11.792], [3.83, 3.514, 10.916], [0.777, 7.705, 9.637], [9.841, 4.202, 11.036], [10.09, 8.696, 13.394], [4.112, 3.984, 8.209], [5.928, 7.349, 8.157], [10.37, 1.303, 5.81], [7.2, 6.477, 10.283], [0.365, 3.178, 11.768], [1.483, 3.366, 7.502], [7.639, 6.859, 12.892], [4.745, 10.134, 10.668], [9.548, 0.921, 12.122], [6.899, 1.764, 11.668], [8.346, 4.826, 5.031], [0.336, 1.778, 18.214], [3.428, 5.367, 22.159], [10.426, 0.116, 22.156], [8.696, 1.516, 20.122], [6.926, 7.894, 21.969], [5.27, 4.032, 19.726], [2.624, 6.582, 15.365], [3.406, 8.146, 19.911], [5.044, 6.744, 20.295], [5.228, 5.334, 16.514], [1.686, 1.521, 20.333], [10.427, 3.893, 23.545], [3.407, 9.455, 18.309], [8.676, 2.599, 23.916], [8.745, 4.078, 20.005], [1.677, 1.229, 22.438], [10.496, 6.821, 18.414], [5.176, 7.851, 23.924], [3.428, 3.891, 23.541], [3.101, 0.134, 14.51], [5.179, 1.228, 22.439], [10.328, 7.252, 14.13], [1.732, 6.737, 20.349], [6.981, 1.301, 14.576], [3.426, 2.64, 21.955], [5.133, 0.164, 18.495], [8.798, 1.311, 16.747], [1.681, 5.039, 23.975], [3.427, 0.113, 22.153], [8.677, 6.485, 22.456], [1.676, 2.599, 23.909], [6.954, 9.522, 18.266], [8.707, 5.579, 18.457], [8.677, 10.296, 23.972], [10.428, 5.369, 22.163], [6.918, 8.137, 19.853], [10.426, 9.148, 23.551], [8.581, 0.207, 18.529], [1.652, 9.265, 20.094], [5.177, 2.598, 23.911], [10.42, 2.644, 21.958], [7.212, 2.509, 16.39], [5.178, 5.038, 23.974], [10.338, 8.22, 19.882], [10.418, 7.895, 21.97], [8.674, 7.852, 23.931], [4.908, 10.199, 16.349], [6.926, 2.642, 21.956], [5.176, 1.531, 20.276], [8.676, 1.232, 22.441], [7.0, 2.926, 19.759], [5.179, 6.48, 22.452], [6.928, 3.891, 23.544], [8.588, 9.28, 20.165], [5.165, 9.281, 20.038], [8.64, 6.111, 16.44], [1.658, 0.211, 18.615], [3.427, 9.147, 23.548], [6.929, 5.367, 22.161], [1.678, 10.294, 23.97], [10.483, 2.946, 19.821], [5.176, 10.294, 23.97], [1.674, 7.852, 23.923], [8.679, 5.04, 23.976], [1.642, 5.562, 18.711], [3.457, 2.847, 19.785], [6.927, 9.146, 23.55], [3.418, 1.463, 18.363], [1.677, 6.481, 22.453], [6.928, 0.114, 22.156], [3.425, 7.892, 21.967], [8.686, 6.766, 20.26], [5.179, 2.498, 15.994], [3.21, 9.204, 12.459], [8.506, 3.577, 15.308], [8.649, 5.696, 14.525], [0.942, 9.509, 13.827], [3.743, 4.178, 15.74], [2.01, 2.955, 15.879], [6.715, 1.544, 18.245], [5.056, 5.634, 18.494], [0.016, 2.862, 16.144], [3.321, 6.88, 18.256], [1.676, 4.068, 20.083], [1.6, 5.973, 13.791], [3.276, 4.325, 18.14], [4.161, 2.318, 13.42], [6.858, 6.608, 18.483], [3.044, 8.812, 16.159], [10.3, 9.702, 18.433], [7.752, 0.437, 12.906], [4.972, 0.914, 14.661], [8.71, 9.428, 13.792], [5.833, 4.094, 12.525], [0.252, 4.675, 14.471], [1.598, 9.987, 16.648]]}, "structure_after_r2SCAN": {"cell_angstrom": [10.5, 10.5, 29.0], "elements": "O Si Si Si O O O Si O O O Si Si O Si O Si Si Si O Si O O Si O O O Si Si O O O O O Si O O Si O O Si O O O O Si O O Si O O O O Si O Si O O O Si Si O O Si O O O O O O O O O O O O O O O Hf O O O Hf O O O Hf O O Hf O Hf O O O O Hf O O O Hf O O Hf O O Hf Hf Hf O O O Hf O Hf O O O O O Hf Hf Hf Hf O O O Hf Hf O O Hf O O O Hf Hf Hf O Hf O O O O O O Ce O Ce O O Sn Ce O O Sn O O O Ce O Sn Sn O O O O", "tags": "001111000001101110010001101001100011101001111100110101001111100011011110122121111112121212212111211222211221211221212212121221111222122211212221111111111111111111111111", "positions_angstrom": [[3.377, 3.662, 5.701], [4.443, 4.417, 6.685], [7.357, 6.839, 8.681], [2.365, 10.404, 13.16], [10.216, 5.843, 11.261], [3.504, 4.916, 13.252], [4.053, 10.207, 8.149], [3.452, 9.07, 7.147], [10.32, 10.194, 5.514], [0.429, 7.787, 6.798], [9.6, 4.135, 7.012], [4.871, 9.337, 12.011], [5.14, 0.208, 9.197], [0.727, 4.237, 5.057], [6.991, 3.401, 11.364], [4.967, 1.78, 9.169], [0.576, 7.238, 11.108], [1.226, 7.245, 8.146], [0.24, 4.218, 8.131], [7.683, 4.078, 17.731], [5.361, 7.169, 6.629], [0.87, 9.965, 7.969], [9.397, 2.346, 5.024], [7.064, 7.527, 11.544], [0.678, 1.333, 9.857], [4.699, 8.564, 6.242], [7.615, 9.049, 11.005], [9.644, 3.925, 5.425], [10.428, 0.563, 8.644], [1.944, 6.896, 11.893], [9.122, 10.491, 9.367], [4.219, 6.012, 6.562], [7.773, 5.666, 7.657], [6.551, 6.678, 5.637], [0.528, 1.631, 11.46], [6.359, 3.778, 9.892], [9.972, 3.877, 9.479], [0.819, 9.331, 6.469], [0.237, 4.489, 17.859], [2.749, 7.837, 7.984], [1.814, 3.294, 5.904], [8.328, 8.143, 8.604], [1.896, 1.059, 12.145], [5.814, 10.183, 13.076], [8.462, 4.033, 11.645], [4.369, 3.791, 12.438], [6.019, 4.172, 6.292], [0.948, 5.666, 8.242], [7.911, 9.48, 9.429], [6.624, 10.209, 8.796], [9.992, 1.498, 7.391], [10.294, 8.492, 11.768], [1.41, 1.772, 5.493], [4.827, 3.325, 9.518], [2.364, 9.515, 6.018], [7.235, 5.285, 6.147], [5.488, 7.852, 11.831], [3.936, 3.584, 10.87], [0.736, 7.74, 9.598], [9.942, 4.269, 11.04], [10.234, 8.831, 13.361], [4.112, 3.984, 8.209], [5.928, 7.349, 8.157], [10.37, 1.303, 5.81], [7.24, 6.517, 10.265], [0.522, 3.261, 11.707], [1.483, 3.366, 7.502], [7.778, 6.954, 12.832], [4.797, 10.14, 10.643], [9.718, 1.035, 12.163], [7.038, 1.791, 11.537], [8.346, 4.826, 5.031], [0.582, 1.958, 18.014], [3.658, 5.563, 21.965], [10.656, 0.312, 21.962], [8.942, 1.698, 19.931], [7.156, 8.09, 21.775], [5.517, 4.205, 19.519], [2.826, 6.751, 15.262], [3.635, 8.326, 19.728], [5.266, 6.92, 20.094], [5.466, 5.542, 16.326], [1.913, 1.709, 20.134], [10.658, 4.089, 23.351], [3.654, 9.637, 18.143], [8.906, 2.795, 23.722], [8.979, 4.264, 19.843], [1.907, 1.426, 22.245], [10.732, 6.996, 18.231], [5.406, 8.048, 23.73], [3.658, 4.088, 23.348], [3.256, 0.326, 14.44], [5.409, 1.425, 22.245], [10.54, 7.392, 14.081], [1.969, 6.923, 20.148], [7.162, 1.453, 14.429], [3.656, 2.836, 21.761], [5.367, 0.345, 18.353], [9.042, 1.442, 16.563], [1.911, 5.235, 23.782], [3.657, 0.31, 21.959], [8.907, 6.681, 22.262], [1.906, 2.795, 23.716], [7.172, 9.67, 18.084], [8.943, 5.747, 18.288], [8.907, 10.492, 23.779], [10.658, 5.565, 21.969], [7.148, 8.309, 19.666], [10.656, 9.345, 23.357], [8.796, 0.356, 18.358], [1.888, 9.451, 19.912], [5.407, 2.794, 23.717], [10.65, 2.84, 21.764], [7.46, 2.64, 16.237], [5.408, 5.234, 23.78], [10.569, 8.405, 19.694], [10.648, 8.092, 21.776], [8.904, 8.049, 23.737], [5.151, 10.376, 16.211], [7.156, 2.838, 21.762], [5.408, 1.718, 20.082], [8.906, 1.428, 22.247], [7.246, 3.1, 19.582], [5.409, 6.677, 22.258], [7.158, 4.087, 23.35], [8.812, 9.464, 19.981], [5.398, 9.46, 19.879], [8.853, 6.268, 16.298], [1.895, 0.382, 18.433], [3.657, 9.343, 23.354], [7.159, 5.563, 21.967], [1.908, 10.49, 23.776], [10.71, 3.12, 19.636], [5.406, 10.49, 23.777], [1.904, 8.049, 23.729], [8.909, 5.236, 23.783], [1.868, 5.743, 18.526], [3.682, 3.029, 19.596], [7.157, 9.343, 23.356], [3.65, 1.644, 18.18], [1.907, 6.678, 22.259], [7.158, 0.31, 21.962], [3.655, 8.088, 21.774], [8.92, 6.96, 20.066], [5.422, 2.674, 15.883], [3.335, 9.252, 12.517], [8.753, 3.715, 15.16], [8.879, 5.82, 14.388], [1.054, 9.696, 13.771], [3.985, 4.325, 15.587], [2.269, 3.1, 15.754], [6.97, 1.692, 18.08], [5.28, 5.811, 18.306], [0.258, 3.011, 16.001], [3.55, 7.066, 18.05], [1.898, 4.255, 19.89], [1.819, 6.134, 13.697], [3.518, 4.512, 17.976], [4.278, 2.51, 13.41], [7.085, 6.756, 18.317], [3.32, 8.941, 16.029], [10.534, 9.885, 18.262], [7.886, 0.495, 12.816], [5.145, 1.09, 14.57], [8.83, 9.514, 13.756], [5.983, 4.159, 12.42], [0.507, 4.808, 14.352], [1.829, 10.094, 16.496]]}, "run_times": ["melt and quench of 2 cells with the learned potential PET-MAD, 64 runs (168 atoms): 2,200 to 5,643 s each on 4 vCPUs (AMD EPYC, Intel Xeon).", "r²SCAN relaxation, 127 runs (168 atoms): 482 to 7,716 s each on 16 vCPUs (AMD EPYC, Intel Xeon).", "HSE06 single point, 4 runs (168 atoms): 494 to 1,278 s each on 16 vCPUs (AMD EPYC, Intel Xeon)."]}